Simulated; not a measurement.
{"formula": "C17H17ClN2O3", "space_group": "P-1", "property": "electric field gradients and quadrupole couplings", "method": {"name": "r²SCAN+rVV10", "program": "dft", "known_error": "In our tests on 74 crystals, 83 quadrupole couplings of various elements lay typically 10% from the measured ones, and within 25% four times in five, though small ones can be far off."}, "notes": ["The gradients are for atoms at rest. Vzz is the tensor's principal value of largest size. A coupling is the size of eQVzz/h, for the isotope's tabulated quadrupole moment Q (Stone, IAEA, INDC(NDS)-0833, 2021). A site's number counts its element's sites in the structure's order.", "Our tests had no ²H, and no ¹⁴N in a molecule. Where water or a CH₃, NH₃ or NH₄ group turns, a measured coupling is an average, and can be far smaller.", "The remaining notes are on the crystal's structure and ground state.", "In a crystal of molecules, the gap in r²SCAN+rVV10 was typically 35 to 45% narrower than by G₀W₀ in our tests."], "caution": "Some of these results are doubtful; see the notes after them.", "values": {"sites": {"C1": {"Vzz_1e21_V_per_m2": 0.54, "asymmetry": 0.59}, "C2": {"Vzz_1e21_V_per_m2": 3.09, "asymmetry": 0.94}, "C3": {"Vzz_1e21_V_per_m2": -1.13, "asymmetry": 0.88}, "C4": {"Vzz_1e21_V_per_m2": 2.73, "asymmetry": 0.33}, "C5": {"Vzz_1e21_V_per_m2": -1.26, "asymmetry": 0.64}, "C6": {"Vzz_1e21_V_per_m2": 2.66, "asymmetry": 0.31}, "C7": {"Vzz_1e21_V_per_m2": 2.07, "asymmetry": 0.8}, "C8": {"Vzz_1e21_V_per_m2": 4.49, "asymmetry": 0.43}, "C9": {"Vzz_1e21_V_per_m2": -3.49, "asymmetry": 0.59}, "C10": {"Vzz_1e21_V_per_m2": 3.11, "asymmetry": 0.08}, "C11": {"Vzz_1e21_V_per_m2": 0.76, "asymmetry": 0.14}, "C12": {"Vzz_1e21_V_per_m2": 5.38, "asymmetry": 0.07}, "C13": {"Vzz_1e21_V_per_m2": 2.77, "asymmetry": 0.19}, "C14": {"Vzz_1e21_V_per_m2": -2.37, "asymmetry": 0.61}, "C15": {"Vzz_1e21_V_per_m2": 2.77, "asymmetry": 0.19}, "C16": {"Vzz_1e21_V_per_m2": -3.72, "asymmetry": 0.08}, "C17": {"Vzz_1e21_V_per_m2": -3.07, "asymmetry": 0.27}, "H1": {"Vzz_1e21_V_per_m2": 2.71, "asymmetry": 0.0, "isotope": "2H", "quadrupole_coupling_size_MHz": 0.187, "highest_NQR_line_MHz": 0.141}, "H2": {"Vzz_1e21_V_per_m2": 2.84, "asymmetry": 0.03, "isotope": "2H", "quadrupole_coupling_size_MHz": 0.196, "highest_NQR_line_MHz": 0.149}, "H3": {"Vzz_1e21_V_per_m2": 2.78, "asymmetry": 0.03, "isotope": "2H", "quadrupole_coupling_size_MHz": 0.192, "highest_NQR_line_MHz": 0.145}, "H4": {"Vzz_1e21_V_per_m2": 2.76, "asymmetry": 0.05, "isotope": "2H", "quadrupole_coupling_size_MHz": 0.19, "highest_NQR_line_MHz": 0.145}, "H5": {"Vzz_1e21_V_per_m2": 2.88, "asymmetry": 0.08, "isotope": "2H", "quadrupole_coupling_size_MHz": 0.199, "highest_NQR_line_MHz": 0.153}, "H6": {"Vzz_1e21_V_per_m2": 2.83, "asymmetry": 0.02, "isotope": "2H", "quadrupole_coupling_size_MHz": 0.196, "highest_NQR_line_MHz": 0.148}, "H7": {"Vzz_1e21_V_per_m2": 2.8, "asymmetry": 0.03, "isotope": "2H", "quadrupole_coupling_size_MHz": 0.193, "highest_NQR_line_MHz": 0.146}, "H8": {"Vzz_1e21_V_per_m2": 2.73, "asymmetry": 0.04, "isotope": "2H", "quadrupole_coupling_size_MHz": 0.189, "highest_NQR_line_MHz": 0.144}, "H9": {"Vzz_1e21_V_per_m2": 2.79, "asymmetry": 0.02, "isotope": "2H", "quadrupole_coupling_size_MHz": 0.193, "highest_NQR_line_MHz": 0.146}, "H10": {"Vzz_1e21_V_per_m2": 2.88, "asymmetry": 0.07, "isotope": "2H", "quadrupole_coupling_size_MHz": 0.199, "highest_NQR_line_MHz": 0.153}, "H11": {"Vzz_1e21_V_per_m2": 2.69, "asymmetry": 0.09, "isotope": "2H", "quadrupole_coupling_size_MHz": 0.186, "highest_NQR_line_MHz": 0.143}, "H12": {"Vzz_1e21_V_per_m2": 2.86, "asymmetry": 0.08, "isotope": "2H", "quadrupole_coupling_size_MHz": 0.197, "highest_NQR_line_MHz": 0.152}, "H13": {"Vzz_1e21_V_per_m2": 2.72, "asymmetry": 0.09, "isotope": "2H", "quadrupole_coupling_size_MHz": 0.188, "highest_NQR_line_MHz": 0.145}, "H14": {"Vzz_1e21_V_per_m2": 2.77, "asymmetry": 0.03, "isotope": "2H", "quadrupole_coupling_size_MHz": 0.192, "highest_NQR_line_MHz": 0.145}, "H15": {"Vzz_1e21_V_per_m2": 2.91, "asymmetry": 0.06, "isotope": "2H", "quadrupole_coupling_size_MHz": 0.201, "highest_NQR_line_MHz": 0.154}, "H16": {"Vzz_1e21_V_per_m2": 3.42, "asymmetry": 0.19, "isotope": "2H", "quadrupole_coupling_size_MHz": 0.236, "highest_NQR_line_MHz": 0.188}, "H17": {"Vzz_1e21_V_per_m2": 3.06, "asymmetry": 0.2, "isotope": "2H", "quadrupole_coupling_size_MHz": 0.211, "highest_NQR_line_MHz": 0.169}, "O1": {"Vzz_1e21_V_per_m2": 15.0, "asymmetry": 0.36, "isotope": "17O", "quadrupole_coupling_size_MHz": 9.26, "highest_NQR_line_MHz": 2.71}, "O2": {"Vzz_1e21_V_per_m2": -14.9, "asymmetry": 0.15, "isotope": "17O", "quadrupole_coupling_size_MHz": 9.22, "highest_NQR_line_MHz": 2.75}, "O3": {"Vzz_1e21_V_per_m2": 16.5, "asymmetry": 0.5, "isotope": "17O", "quadrupole_coupling_size_MHz": 10.2, "highest_NQR_line_MHz": 2.94}, "N1": {"Vzz_1e21_V_per_m2": -6.32, "asymmetry": 0.69, "isotope": "14N", "quadrupole_coupling_size_MHz": 3.12, "highest_NQR_line_MHz": 2.88}, "N2": {"Vzz_1e21_V_per_m2": -7.88, "asymmetry": 0.37, "isotope": "14N", "quadrupole_coupling_size_MHz": 3.89, "highest_NQR_line_MHz": 3.28}, "Cl": {"Vzz_1e21_V_per_m2": 37.6, "asymmetry": 0.01, "Vzz_axis": "towards a neighbouring C", "isotope": "35Cl", "quadrupole_coupling_size_MHz": 74.3, "highest_NQR_line_MHz": 37.1}}}, "structure": {"cell": {"a": 8.297, "b": 9.509, "c": 11.107, "alpha": 112.41, "beta": 97.36, "gamma": 106.4}, "sites": [["C", "2i", 0.0124, 0.4633, 0.2704], ["C", "2i", 0.1009, 0.9589, 0.3169], ["C", "2i", 0.0781, 0.1029, 0.6707], ["C", "2i", 0.1038, 0.5289, 0.8399], ["C", "2i", 0.1259, 0.2681, 0.6715], ["C", "2i", 0.1493, 0.6498, 0.9719], ["C", "2i", 0.1649, 0.3999, 0.8151], ["C", "2i", 0.1788, 0.8751, 0.6742], ["C", "2i", 0.1951, 0.0293, 0.665], ["C", "2i", 0.2527, 0.6448, 0.0776], ["C", "2i", 0.3127, 0.2299, 0.1803], ["C", "2i", 0.3006, 0.1063, 0.235], ["C", "2i", 0.2668, 0.3942, 0.922], ["C", "2i", 0.2786, 0.2976, 0.611], ["C", "2i", 0.311, 0.5158, 0.0527], ["C", "2i", 0.307, 0.4174, 0.5648], ["C", "2i", 0.3934, 0.2189, 0.6141], ["H", "2i", 0.0132, 0.2681, 0.6091], ["H", "2i", 0.0404, 0.3517, 0.2312], ["H", "2i", 0.0449, 0.533, 0.6456], ["H", "2i", 0.045, 0.8035, 0.661], ["H", "2i", 0.1001, 0.7486, 0.9914], ["H", "2i", 0.1368, 0.5654, 0.3114], ["H", "2i", 0.2083, 0.1826, 0.0887], ["H", "2i", 0.2378, 0.8042, 0.604], ["H", "2i", 0.3079, 0.3419, 0.2556], ["H", "2i", 0.2855, 0.7403, 0.179], ["H", "2i", 0.3148, 0.9961, 0.1647], ["H", "2i", 0.3139, 0.2943, 0.9033], ["H", "2i", 0.3976, 0.155, 0.3307], ["H", "2i", 0.4372, 0.2593, 0.155], ["H", "2i", 0.3915, 0.5101, 0.1343], ["H", "2i", 0.3867, 0.8263, 0.4136], ["H", "2i", 0.4094, 0.666, 0.4484], ["O", "2i", 0.1271, 0.0579, 0.2573], ["O", "2i", 0.2137, 0.9141, 0.3545], ["O", "2i", 0.3586, 0.0965, 0.6526], ["N", "2i", 0.3212, 0.5173, 0.5265], ["N", "2i", 0.4555, 0.755, 0.4183], ["Cl", "2i", 0.3004, 0.9232, 0.8412]], "relaxed_in": "r²SCAN+rVV10", "starting_structure": "a measured one from the Crystallography Open Database"}, "ground_state": {"method": "r²SCAN+rVV10", "program": "dft", "energy_above_hull_meV_per_atom": 246, "magnetic_order": "none"}, "notes_on_the_results": {"notes": ["By Löwdin's projections, Cl's p orbital along the axis of Vzz holds 1.26 electrons, and the two across it 1.96 each on average. These counts move charge from anions to cations, so they compare only between sites with like neighbours, and to about 0.03 electron. In our tests such counts followed large changes of a gradient, but not always those of about 10%.", "Where the asymmetry is near 1, Vzz's sign and axis say little.", "The remaining notes are on the crystal's structure and ground state.", "The crystal's relaxation moved far from the starting structure.", "Its volume ends 8% smaller than in the measured structure from which it began. The calculation leaves out thermal and zero-point expansion."]}, "run_times": {"this_property": ["r²SCAN+rVV10 single point with electric field gradients (80 atoms, 60 k-points): 29 s on 16 vCPUs (AMD EPYC).", "r²SCAN+rVV10 single point (80 atoms, 60 k-points): 71 s on 16 vCPUs (AMD EPYC).", "Together these used 27 vCPU-minutes."]}}